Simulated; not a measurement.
{"material": "amorphous SiO₂/largely crystalline HfO₂ with an oxide layer of 75% B and 25% La", "family": "dipole layers between amorphous silica and largely crystalline hafnia", "design": {"dopant": "B", "codopant": "La", "share": 25}, "added_cations_1e14_per_cm2": {"B": 5.44, "La": 1.81}, "method": "Learned potentials made this structure. NEP89 quenched the two films, and PET-MAD relaxed them, and then, with every mass set to 25 u, melted the middle of the stack at 5000 K, held it at 3200 K for 4.5 ps, cooled it to 1400 K in 9 ps and then to 100 K, and relaxed it. r²SCAN at 500 eV (PAW, Γ point, dipole correction) then relaxed it for up to 12 steps, towards 0.12 eV/Å. Atoms tagged 0 stayed where the potentials put them, and those tagged 2 moved as one body. The undoped stacks' and crystalline oxides' values were calculated beforehand in the DFT code, with the same PAW files. A threshold shift is the vacuum step of a blank, which is the same stack with a layer of HfO₂, less this stack's.", "check_against_measurements": "This method missed its check: for six elements, differences between mean shifts were 0.32 V off, where 0.25 was allowed and predicting no change gives 0.44. That supports a large change's direction, and not its size. The other quantities are unchecked.", "limits": "There is no silicon channel, gate metal or fixed charge, and the layer was put at the interface by hand. The potentials have no explicit long-range electrostatics. PET-MAD's energies favour large dipoles more than r²SCAN's do, so it probably exaggerates differences between layers. The slab's free faces can set its gap. The melt's height is fixed by an assumed volume for each oxide, which the added thickness mostly repeats.", "note": "This is one small glass. Its step scatters from glass to glass by 0.6 to 1.2 V, depending on the layer, so only the mean of many is a prediction. A state's shares are as the DFT code divides it among the atoms, and another division would give other shares.", "zero_of_the_shifts": "The blank only adds HfO₂ to HfO₂, which should shift nothing, yet its vacuum step lies 0.26 ± 0.05 V from that of the stack with no layer, for an unknown cause. So the zero of these shifts is unsure by about that much, and those from the blank were mostly more negative than the measured ones.", "threshold_shift_of_all_cells_V": {"mean": -0.348, "standard_error": 0.078, "cells": 126, "mean_from_the_stack_with_no_layer": -0.085}, "r2SCAN": {"vacuum_step_hafnia_less_silica_eV": -0.862, "slab_gap_eV": 4.182, "highest_filled_state_shares": {"O": 0.94, "Si": 0.01, "Hf": 0.04, "La": 0.0, "B": 0.02}, "lowest_empty_state_shares": {"O": 0.39, "Si": 0.0, "Hf": 0.6, "La": 0.0, "B": 0.0}, "threshold_shift_V": -0.283, "largest_force_left_eV_per_angstrom": 0.112, "dopants": {"B": {"effective_coordination_number": 3.09, "oxygen_bond_angstrom": 1.387, "share_of_its_oxygens_on_Si": 0.31, "share_of_its_oxygens_on_Hf": 0.5}, "La": {"effective_coordination_number": 4.12, "oxygen_bond_angstrom": 2.34, "share_of_its_oxygens_on_Si": 0.67, "share_of_its_oxygens_on_Hf": 0.22}}, "Si_O_Si_bridges": 43, "oxygens_on_one_Si": 10, "O_O_bonds": 0}, "structure_from_the_learned_potentials": {"cell_angstrom": [10.5, 10.5, 29.0], "elements": "O O O O O O O O O Si O O Si Si O Si Si Si O O O O O O O Si O O O O O Si O O O O O O O O O O Si Si Si O Si O O O Si O O O Si Si O O Si Si Si O Si O Si Si O O Si O Si Si O Hf O O Hf Hf Hf O O Hf Hf O O O O Hf O O O O Hf Hf Hf Hf Hf O O O O Hf Hf O O O Hf O Hf O O O Hf Hf O O Hf O O Hf O Hf O O O Hf Hf O O O O O O Hf O O O O O O O O O O O O O O La B B O O B B B O La O O O O O B", "tags": "01101110110101000101001000100111001000011100110111111101000100000100111121112212122111121122111111222112222212221121222222121221111122122212111111111111111111111111", "positions_angstrom": [[2.528, 2.356, 7.864], [0.772, 10.251, 14.912], [10.128, 0.453, 10.481], [9.384, 2.866, 5.591], [2.192, 10.499, 10.672], [0.411, 4.195, 12.114], [9.435, 10.146, 13.09], [5.701, 1.542, 8.249], [3.919, 1.794, 9.958], [1.713, 7.519, 10.047], [9.777, 0.232, 5.861], [1.294, 6.01, 10.451], [1.121, 2.605, 8.638], [10.482, 0.613, 13.837], [4.651, 5.591, 5.321], [5.046, 5.304, 8.475], [5.757, 1.38, 6.636], [9.714, 9.516, 9.914], [10.267, 6.33, 7.676], [8.78, 3.983, 14.561], [6.161, 8.542, 7.979], [0.676, 4.146, 8.481], [4.105, 8.147, 13.298], [8.3, 8.687, 6.309], [2.06, 7.514, 8.462], [2.782, 2.344, 6.245], [2.969, 7.809, 11.012], [6.246, 7.569, 5.536], [6.214, 5.723, 7.444], [8.426, 9.084, 10.812], [0.403, 8.448, 10.206], [10.499, 5.457, 11.216], [2.756, 3.814, 5.557], [6.211, 10.37, 6.162], [6.349, 2.017, 10.788], [10.495, 1.789, 7.796], [9.468, 9.701, 8.315], [2.093, 6.323, 6.152], [4.251, 1.66, 6.023], [4.246, 9.608, 9.314], [1.233, 2.366, 10.207], [5.59, 8.115, 10.926], [6.706, 8.83, 6.482], [8.045, 3.649, 6.177], [4.318, 7.438, 11.86], [4.636, 0.169, 11.759], [3.29, 5.213, 6.14], [8.768, 5.573, 17.938], [0.939, 1.227, 12.658], [4.7, 6.731, 9.161], [3.758, 0.235, 10.417], [5.445, 4.038, 9.398], [7.072, 0.222, 12.528], [9.961, 6.586, 12.303], [1.117, 7.121, 7.191], [5.866, 1.19, 12.155], [1.428, 1.684, 5.596], [7.371, 4.934, 5.349], [9.78, 4.975, 8.443], [1.005, 1.028, 11.082], [6.162, 5.963, 5.838], [6.855, 2.518, 6.201], [9.676, 9.382, 6.744], [8.59, 4.231, 7.617], [10.389, 1.69, 6.165], [5.21, 8.291, 9.297], [3.717, 4.89, 7.67], [0.492, 8.458, 6.499], [8.121, 9.524, 12.419], [9.331, 5.238, 10.042], [5.367, 2.405, 9.576], [3.812, 7.957, 14.869], [3.54, 9.126, 23.679], [3.448, 5.614, 17.113], [0.359, 2.51, 19.163], [3.574, 5.84, 20.047], [1.791, 2.726, 23.249], [1.791, 7.975, 23.246], [10.281, 4.182, 18.137], [7.043, 6.686, 23.615], [1.631, 5.105, 18.018], [3.54, 5.311, 22.148], [5.291, 7.974, 23.247], [3.269, 2.215, 18.449], [8.46, 3.165, 18.685], [7.078, 8.127, 19.976], [7.012, 5.61, 19.907], [0.044, 0.061, 22.148], [5.316, 5.788, 17.854], [0.146, 7.917, 19.297], [0.039, 3.876, 23.672], [5.29, 9.441, 21.859], [1.808, 1.091, 19.458], [5.139, 1.485, 19.46], [5.326, 6.914, 19.572], [10.329, 9.293, 17.838], [6.959, 4.438, 18.043], [8.473, 8.255, 17.924], [0.042, 6.687, 23.615], [3.542, 1.436, 23.621], [1.792, 4.19, 21.857], [6.963, 9.503, 18.492], [3.747, 9.748, 17.131], [8.793, 9.445, 21.855], [1.793, 1.464, 21.667], [8.794, 6.716, 21.661], [8.791, 2.724, 23.242], [0.042, 9.128, 23.673], [8.997, 1.468, 19.518], [7.038, 3.875, 23.668], [5.288, 1.462, 21.661], [7.042, 1.435, 23.612], [8.753, 6.911, 19.476], [1.708, 6.575, 19.476], [5.291, 6.713, 21.663], [8.777, 0.238, 17.97], [5.289, 2.725, 23.242], [8.79, 4.193, 21.854], [8.796, 1.465, 21.659], [0.04, 5.31, 22.147], [1.794, 6.712, 21.663], [7.041, 0.058, 22.146], [0.028, 0.136, 20.023], [3.541, 3.878, 23.674], [7.589, 8.177, 13.103], [7.04, 5.31, 22.146], [3.541, 0.06, 22.152], [5.077, 8.607, 18.528], [7.048, 0.486, 19.966], [0.587, 8.056, 13.889], [10.455, 5.448, 19.992], [3.564, 0.267, 20.089], [1.794, 9.439, 21.855], [8.792, 7.977, 23.243], [5.778, 3.213, 19.001], [3.541, 6.685, 23.618], [0.041, 1.436, 23.618], [5.288, 4.191, 21.852], [2.48, 8.735, 15.409], [7.042, 9.126, 23.672], [3.504, 1.155, 16.358], [5.466, 2.241, 13.264], [6.806, 5.102, 13.967], [3.749, 6.349, 15.285], [9.796, 1.875, 14.57], [1.77, 10.179, 18.017], [2.36, 3.77, 13.442], [5.494, 0.379, 17.836], [4.5, 4.078, 14.018], [1.327, 4.52, 13.14], [3.459, 2.325, 17.027], [0.269, 8.378, 16.244], [4.832, 5.944, 12.146], [9.624, 3.074, 15.178], [0.985, 8.827, 15.086], [0.397, 6.84, 13.402], [3.626, 3.606, 16.505], [7.278, 6.315, 12.104], [2.848, 7.375, 17.995], [4.86, 8.756, 15.811], [10.247, 3.414, 16.335], [6.917, 4.059, 16.085], [1.152, 5.761, 13.781], [7.516, 4.392, 14.893]]}, "structure_after_r2SCAN": {"cell_angstrom": [10.5, 10.5, 29.0], "elements": "O O O O O O O O O Si O O Si Si O Si Si Si O O O O O O O Si O O O O O Si O O O O O O O O O O Si Si Si O Si O O O Si O O O Si Si O O Si Si Si O Si O Si Si O O Si O Si Si O Hf O O Hf Hf Hf O O Hf Hf O O O O Hf O O O O Hf Hf Hf Hf Hf O O O O Hf Hf O O O Hf O Hf O O O Hf Hf O O Hf O O Hf O Hf O O O Hf Hf O O O O O O Hf O O O O O O O O O O O O O O La B B O O B B B O La O O O O O B", "tags": "01101110110101000101001000100111001000011100110111111101000100000100111121112212122111121122111111222112222212221121222222121221111122122212111111111111111111111111", "positions_angstrom": [[2.528, 2.356, 7.864], [0.541, 10.066, 15.114], [10.147, 0.413, 10.525], [9.384, 2.866, 5.591], [2.238, 10.502, 10.721], [0.39, 4.137, 12.055], [9.472, 10.005, 13.102], [5.701, 1.542, 8.249], [3.939, 1.82, 9.974], [1.719, 7.501, 10.04], [9.777, 0.232, 5.861], [1.313, 5.989, 10.447], [1.121, 2.605, 8.638], [10.459, 0.488, 13.896], [4.651, 5.591, 5.321], [5.046, 5.304, 8.475], [5.757, 1.38, 6.636], [9.727, 9.497, 9.914], [10.267, 6.33, 7.676], [8.845, 3.871, 14.345], [6.161, 8.542, 7.979], [0.676, 4.146, 8.481], [4.256, 8.258, 13.138], [8.3, 8.687, 6.309], [2.06, 7.514, 8.462], [2.782, 2.344, 6.245], [2.989, 7.809, 10.972], [6.246, 7.569, 5.536], [6.214, 5.723, 7.444], [8.438, 9.029, 10.799], [0.407, 8.421, 10.194], [10.513, 5.428, 11.195], [2.756, 3.814, 5.557], [6.211, 10.37, 6.162], [6.406, 2.025, 10.751], [10.495, 1.789, 7.796], [9.468, 9.701, 8.315], [2.093, 6.323, 6.152], [4.251, 1.66, 6.023], [4.216, 9.628, 9.269], [1.221, 2.316, 10.209], [5.63, 8.142, 10.83], [6.706, 8.83, 6.482], [8.045, 3.649, 6.177], [4.373, 7.459, 11.76], [4.742, 0.151, 11.69], [3.29, 5.213, 6.14], [8.891, 5.733, 17.62], [0.967, 1.078, 12.739], [4.673, 6.746, 9.117], [3.788, 0.25, 10.408], [5.464, 4.046, 9.393], [7.177, 0.257, 12.487], [9.993, 6.558, 12.282], [1.117, 7.121, 7.191], [5.943, 1.188, 12.116], [1.428, 1.684, 5.596], [7.371, 4.934, 5.349], [9.78, 4.975, 8.443], [1.022, 0.992, 11.134], [6.162, 5.963, 5.838], [6.855, 2.518, 6.201], [9.676, 9.382, 6.744], [8.59, 4.231, 7.617], [10.389, 1.69, 6.165], [5.178, 8.311, 9.246], [3.717, 4.89, 7.67], [0.492, 8.458, 6.499], [8.133, 9.486, 12.402], [9.332, 5.25, 10.03], [5.39, 2.412, 9.572], [3.948, 8.085, 14.695], [3.669, 9.306, 23.358], [3.585, 5.75, 16.892], [0.494, 2.674, 18.853], [3.705, 5.98, 19.73], [1.92, 2.906, 22.928], [1.921, 8.155, 22.925], [10.418, 4.353, 17.844], [7.172, 6.866, 23.294], [1.756, 5.293, 17.734], [3.669, 5.491, 21.827], [5.42, 8.154, 22.926], [3.402, 2.358, 18.163], [8.607, 3.33, 18.381], [7.249, 8.304, 19.613], [7.148, 5.789, 19.606], [0.174, 0.241, 21.827], [5.479, 5.961, 17.562], [0.277, 8.123, 18.963], [0.168, 4.056, 23.351], [5.419, 9.621, 21.538], [1.92, 1.239, 19.156], [5.277, 1.64, 19.156], [5.454, 7.09, 19.263], [10.494, 9.396, 17.361], [7.089, 4.588, 17.778], [8.625, 8.419, 17.534], [0.171, 6.867, 23.294], [3.671, 1.616, 23.3], [1.921, 4.37, 21.536], [7.126, 9.68, 18.138], [3.891, 9.912, 16.929], [8.922, 9.625, 21.534], [1.922, 1.644, 21.346], [8.923, 6.896, 21.34], [8.92, 2.904, 22.92], [0.171, 9.308, 23.352], [9.136, 1.611, 19.186], [7.167, 4.054, 23.347], [5.417, 1.642, 21.34], [7.171, 1.615, 23.291], [8.905, 7.097, 19.128], [1.823, 6.779, 19.171], [5.42, 6.893, 21.342], [8.935, 0.398, 17.638], [5.418, 2.905, 22.921], [8.92, 4.373, 21.533], [8.926, 1.645, 21.338], [0.17, 5.49, 21.826], [1.923, 6.892, 21.342], [7.17, 0.238, 21.825], [0.158, 0.314, 19.728], [3.67, 4.057, 23.353], [7.541, 8.164, 13.072], [7.169, 5.49, 21.825], [3.67, 0.239, 21.831], [5.222, 8.822, 18.288], [7.186, 0.65, 19.636], [0.72, 8.012, 13.775], [10.578, 5.638, 19.674], [3.692, 0.418, 19.766], [1.923, 9.619, 21.534], [8.922, 8.157, 22.922], [5.904, 3.384, 18.753], [3.67, 6.865, 23.297], [0.17, 1.615, 23.297], [5.418, 4.371, 21.531], [2.595, 8.87, 15.155], [7.171, 9.306, 23.351], [3.598, 1.303, 16.069], [5.518, 2.22, 13.226], [6.923, 4.994, 13.64], [3.872, 6.48, 15.075], [9.783, 1.75, 14.612], [1.891, 10.311, 17.724], [2.418, 3.69, 13.249], [5.634, 0.566, 17.517], [4.563, 4.11, 13.843], [1.379, 4.45, 13.027], [3.579, 2.463, 16.748], [0.613, 7.993, 16.18], [4.866, 5.962, 12.018], [9.703, 3.043, 15.031], [1.118, 8.646, 15.025], [0.483, 6.784, 13.328], [3.76, 3.755, 16.252], [7.331, 6.375, 11.922], [3.069, 7.546, 17.764], [4.988, 8.906, 15.61], [10.434, 3.529, 16.059], [6.979, 4.123, 15.834], [1.242, 5.698, 13.675], [7.596, 4.333, 14.63]]}, "run_times": ["melt and quench of 2 cells with the learned potential PET-MAD, 64 runs (164 atoms): 2,804 to 8,060 s each on 4 vCPUs (AMD EPYC, Intel Xeon).", "r²SCAN relaxation, 128 runs (164 atoms): 140 to 1,223 s each on 16 vCPUs (AMD EPYC, Intel Xeon).", "HSE06 single point, 4 runs (164 atoms): 433 to 554 s each on 16 vCPUs (AMD EPYC)."]}